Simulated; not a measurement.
{"formula": "Zr3CoIr2Al3", "space_group": "P-62m", "property": "Bader charges", "method": {"name": "r²SCAN, with Bader's analysis of the density", "program": "our DFT code", "known_error": "In our tests on over 100 crystals, our DFT code's and VASP's mean charges of an element differed by 0.01 e in the median, and by about 0.3 e at most, in perchlorates, where our DFT code's match a calculation with all the electrons."}, "notes": ["A Bader charge is not an oxidation state: in a salt it's usually smaller, and in an alloy it also counts how the atoms share the space.", "Our own script averages the atoms' charges, and gives any maximum of the density on a bond between two like atoms of a non-metal or metalloid to those atoms.", "Electrons between the atoms, as in an electride, count as an atom's unless the density has a maximum there.", "The values leave out spin–orbit coupling.", "The remaining notes are on the crystal's structure and ground state.", "r²SCAN puts the magnetic metals Cr, Fe and Co too low in energy beside many of their compounds, so one that has been made can seem unstable, most of all where that element is among its competing phases.", "r²SCAN can give a metal moments that are too large, or that the real one lacks, and can choose the wrong order."], "values": {"mean_charges_e": {"Zr": 1.63, "Co": -3.12, "Ir": -2.95, "Al": 1.37}, "mean_basin_volumes_Å3": {"Zr": 13.5, "Co": 25.5, "Ir": 28.7, "Al": 9.2}}, "structure": {"cell": {"a": 7.078, "c": 3.477}, "sites": [["Zr", "3f", 0.403, 0, 0], ["Co", "1a", 0, 0, 0], ["Ir", "2d", "1/3", "2/3", 0.5], ["Al", "3g", 0.7545, 0, 0.5]], "relaxed_in": "r²SCAN", "starting_structure": "a calculated one from the Open Quantum Materials Database"}, "ground_state": {"method": "r²SCAN", "program": "our DFT code", "energy_above_hull_meV_per_atom": 55, "magnetic_order": "antiferromagnetic"}, "run_times": {"this_property": ["Our DFT code, r²SCAN single point with Bader charges (18 atoms, 384 k-points, spin-polarised): 5.2 min on 16 vCPUs (AMD EPYC)."]}}